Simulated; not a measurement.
{"formula": "CdI2", "space_group": "R-3m", "property": "band gap", "method": {"name": "HSE06, without phonons or spin–orbit coupling, but for the values that name the coupling", "program": "dft", "known_error": "In our tests on 31 oxides and halides of Zn, Cd, Ga, In, Ge, Sn or Sb, HSE06's gap was nearly always narrower than the measured one, by 0.55 eV on average."}, "notes": ["HSE06's band edges were sought on its k-mesh, at points where the ground state's bands lie at or near their edges, and where its own levels pointed to a narrower gap. So a place that symmetry doesn't fix is usually taken from those bands, and is only rough.", "The change that spin–orbit coupling makes to the gap is from HSE06 made self-consistent with it.", "Coordinates of k are in the reciprocal axes of the conventional cell."], "values": {"band_gap_eV": 3.25, "gap_type": "indirect", "valence_top_at": "near k = (0, 0.12, 1.09)", "conduction_bottom_at": "near k = (0, 0.48, 0.29)", "least_direct_gap_eV": 3.42, "least_direct_gap_at": "near k = (0, 0.48, 0.67)", "band_gap_with_spin_orbit_eV": 2.91, "least_direct_gap_with_spin_orbit_eV": 3.16}, "measured": ["Measured on CdI2 (phase not stated): band gap 3.5 eV.", "Measured on CdI2 (hexagonal): band gap 3.47 eV.", "Measured on CdI2 (P63mc): smallest direct gap 3.8 eV (at an unstated temperature, by optical reflectivity, on a single crystal)."], "structure": {"cell": {"a": 4.246, "c": 62.05}, "sites": [["Cd", "3a", 0, 0, 0], ["Cd", "6c", 0, 0, 0.4444], ["I", "6c", 0, 0, 0.1388], ["I", "6c", 0, 0, 0.2499], ["I", "6c", 0, 0, 0.3611]], "relaxed_in": "r²SCAN+rVV10", "starting_structure": "a calculated one from the Materials Project"}, "ground_state": {"method": "r²SCAN+rVV10", "program": "dft", "energy_above_hull_meV_per_atom": 0, "band_gap_eV": 2.72, "band_gap_with_spin_orbit_eV": 2.41, "magnetic_order": "none"}, "run_times": {"this_property": ["HSE06 single point with band energies, 2 runs (9 atoms): 17 s (16 k-points, bands at 4 k-points) and 44 s (49 k-points, bands at 6 k-points) on 16 vCPUs (AMD EPYC).", "HSE06+SOC single point with band energies (9 atoms, 16 k-points, bands at 4 k-points): 92 s on 32 vCPUs (AMD EPYC).", "Together these used 65 vCPU-minutes."]}}